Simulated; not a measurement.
{"formula": "SrMg2MnH8", "space_group": "P-3m1", "property": "relaxed structure and formation energy", "method": {"name": "r²SCAN", "program": "dft", "known_error": "On compounds other than oxides and halides in our tests, it missed measured formation enthalpies by 0.06 eV per atom and volumes by 1.6% on average. Its competing phases and elements may have used any of our builds. Put on one zero, their energies agreed within 0.13 meV per atom in nine of ten, but about one magnetic run in fifty ended in another state."}, "notes": ["A learned potential took the relaxation's first steps, and DFT finished it. No distortion of lower symmetry was looked for, except any that an order of spins or orbitals brings, so the crystal may be unstable against one.", "The hull is built from a list of measured and predicted phases of these elements, in the same method. Most of those were relaxed by a learned potential and then loosely by DFT, which in a few left the potential's cell as it was.", "In our tests the cohesive energies of 22 transition metals missed by 0.4 eV per atom on average, and a compound carries its elements' errors in proportion.", "The formation energy leaves out zero-point energy, which matters with so much hydrogen.", "A label such as H1 counts that element's sites, in the structure's order.", "Our list of phases has no other structure of this formula, so none was compared.", "Its gap is called direct or indirect in the zone of the magnetic cell, which is twice as large as the crystal's primitive cell and folds its bands.", "r²SCAN can choose the wrong magnetic order, or give one to a crystal that really has none."], "caution": "Some of these results are doubtful; see the notes after them.", "structure": {"cell": {"a": 4.567, "c": 6.495}, "sites": [["Sr", "1a", 0, 0, 0], ["Mg", "2d", "1/3", "2/3", 0.3783], ["Mn", "1b", 0, 0, 0.5], ["H", "2d", "1/3", "2/3", 0.0855], ["H", "6i", 0.1677, 0.8323, 0.6406]], "relaxed_in": "r²SCAN", "before_relaxation": {"source": "a calculated one, made by putting other elements into a structure from the Materials Project or the Crystallography Open Database and relaxing it with the learned potential PET-OMat", "space_group": "P-3m1", "cell": {"a": 4.563, "c": 6.618}, "sites": [["Sr", "1a", 0, 0, 0], ["Mg", "2d", "1/3", "2/3", 0.3736], ["Mn", "1b", 0, 0, 0.5], ["H", "2d", "1/3", "2/3", 0.0833], ["H", "6i", 0.1651, 0.8349, 0.6459]]}}, "values": {"formation_energy_eV_per_atom": -0.365, "energy_above_hull_meV_per_atom": 0, "cohesive_energy_eV_per_atom": 2.63, "band_gap_eV": 0.73, "gap_is_direct": false, "least_direct_gap_eV": 1.14, "density_g_per_cm3": 2.82, "volume_Å3_per_atom": 9.78, "magnetic_order": "antiferromagnetic", "kind_of_order_is_decided_in_this_method": true, "net_moment_μB_per_formula_unit": 0.0, "dimensions_of_bonding": 3, "is_polar": false, "nearest_neighbours_Å": {"Mn–H": 1.61, "Mg–H": 1.9, "Sr–H": 2.68}, "neighbours": {"Sr": "12 H (6 at 2.68 and 6 at 2.69 Å) [SrH₁₂ icosahedron]", "Mg": "10 H (1 at 1.90, 3 at 2.15 and 6 at 2.29 Å)", "Mn": "6 H at 1.61 Å [MnH₆ octahedron]", "H1": "1 Mg at 1.90 Å and 3 Sr at 2.69 Å", "H2": "1 Mn at 1.61 Å, 3 Mg (1 at 2.15 and 2 at 2.29 Å) and 1 Sr at 2.68 Å"}, "shortest_distances_of_other_pairs_Å": {"Mg–Mn": 2.75, "Mg–Mg": 3.07, "Sr–Mn": 3.25, "Sr–Mg": 3.6}, "lowest_mixture_of_other_formulas": [{"formula": "Mg3MnH7", "space_group": "P6_3/mmc", "share_of_atoms": 0.393, "formation_energy_eV_per_atom": -0.282, "structure_is_from": "the Materials Project"}, {"formula": "SrMgH4", "space_group": "Cmc2_1", "share_of_atoms": 0.357, "formation_energy_eV_per_atom": -0.487, "structure_is_from": "the Materials Project"}, {"formula": "SrMn2H6", "space_group": "P6/mmm", "share_of_atoms": 0.214, "formation_energy_eV_per_atom": -0.319, "structure_is_from": "our own calculations"}, {"formula": "H2", "share_of_atoms": 0.036}], "energy_above_that_mixture_meV_per_atom": -12}, "notes_on_the_results": {"notes": ["Through its 12 H, Sr shares faces with 6 Mg and 2 Mn, edges with 6 Sr, and corners with 6 Mg. Through its 10 H, Mg shares faces with 3 Sr, 3 Mg and 3 Mn, and corners with 3 Sr and 6 Mg. Through its 6 H, Mn shares faces with 2 Sr and 6 Mg.", "The formation energy is relative to fcc Sr (ferromagnetic in r²SCAN, unlike the real metal; the moments lower that metal by about 8 meV per Sr atom), hcp Mg, antiferromagnetic δ-Mn (lower in r²SCAN than its usual form) and H₂ molecules.", "Without a U, the gap in r²SCAN of a compound with moments on an open d shell can be several times too narrow."]}, "run_times": {"relaxation_and_ground_state": ["r²SCAN single point, 6 runs (12 atoms): from 6 s (288 k-points, spin-polarised, light settings) to 12 s (240 k-points, spin-polarised, light settings) on 4 vCPUs, summing to 52 s.", "r²SCAN single point, 8 runs (spin-polarised): from 3 s (24 atoms, 144 k-points, light settings) to 9 s (24 atoms, 256 k-points, light settings) on 16 vCPUs (AMD EPYC), summing to 46 s.", "r²SCAN relaxation (12 atoms, 240 k-points, spin-polarised, 6 steps): 4 s on 16 vCPUs (AMD EPYC).", "r²SCAN single point with band energies, 2 runs (24 atoms, 192 k-points, spin-polarised): 6 s (bands at 70 k-points) and 6 s (bands at 19 k-points) on 16 vCPUs (AMD EPYC).", "Together these used 20 vCPU-minutes."]}}